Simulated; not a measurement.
{"formula": "NaC6O2Br4", "space_group": "P2_1/c", "property": "lattice thermal conductivity", "of": {"temperature_K": 300}, "method": {"name": "the phonons' Boltzmann equation with three-phonon, four-phonon and isotope scattering but none by spins, and wave-like tunnelling between branches, on forces from r²SCAN+rVV10", "program": "The DFT code, phono3py 4.13 and FourPhonon 1.3, with our own scripts for the force constants", "known_error": "In our test of r²SCAN+rVV10 near 300 K on 14 crystals of layers or chains, and none of molecules, it was typically a factor of 1.4 from the measured value, and mostly too high. None of those was a metal or a magnet, or held hydrogen."}, "notes": ["The conductivity is a mean over directions, for the perfect lattice as it is at 0 K, whether or not that survives to this temperature.", "The strongest bonds set the cubic forces' share, which says little of a loosely held atom.", "The carriers' medians are weighted by the heat that each mode carries, and that of the free path needn't be the product of the other two. These medians follow whichever modes still carry the heat, so more scattering can raise them.", "Branches are counted from the lowest at each wavevector.", "The phonons' mesh has 195 wavevectors, and a listed mode's share of the heat is that of all its equivalent wavevectors together. The modes nearest Γ also stand for the longer waves that the mesh misses, so their shares, and those of the lowest frequencies, depend on the mesh. The four-phonon rates are sampled at random, so the lifetime and share of a mode that is scattered mostly that way can be far off.", "Tunnelling between branches is in the conductivity, and is left out of the shares of the heat and of the medians.", "An element's sites are numbered in the order in which the structure lists them.", "The heat capacity and the diffusivity too are the vibrations' alone.", "Wavevectors q are in the reciprocal axes of the conventional cell.", "The remaining notes are on the crystal's structure and ground state.", "r²SCAN+rVV10 can choose the wrong magnetic order, or give one to a crystal that really has none."], "caution": "Some of these results are doubtful; see the notes after them.", "structure": {"cell": {"a": 8.131, "b": 3.673, "c": 16.388, "beta": 111.8}, "sites": [["Na", "2a", 0, 0, 0], ["C", "4e", 0.3118, 0.0057, 0.4835], ["C", "4e", 0.3796, 0.6337, 0.9194], ["C", "4e", 0.4429, 0.1415, 0.5646], ["O", "4e", 0.1492, 0.0063, 0.4699], ["Br", "4e", 0.2072, 0.706, 0.3131], ["Br", "4e", 0.3537, 0.183, 0.1479]], "relaxed_in": "r²SCAN+rVV10", "starting_structure": "a measured one from the Crystallography Open Database"}, "values": {"conductivity_W_per_m_K": 0.85, "conductivity_by_axis_W_per_m_K": {"a": null, "b": 1.3, "c": null}, "principal_conductivities_W_per_m_K": [null, null, 1.3], "isotopically_pure_conductivity_W_per_m_K": 0.86, "conductivity_in_100_nm_grains_W_per_m_K": 0.78, "frequency_below_which_heat_is_carried_in_100_nm_grains_cm-1": {"50%": 47, "90%": 130}, "percent_of_heat_by_the_lowest_three_branches_in_100_nm_grains": 34, "lattice_thermal_diffusivity_mm2_per_s": 0.55, "isochoric_heat_capacity_MJ_per_m3_K": 1.56, "heat_carriers": {"median_free_path_nm": 5.2, "median_speed_km_per_s": 1.4, "median_lifetime_ps": 4.0, "percent_of_heat_capacity_that_carries_half_the_heat": 3.5}, "frequency_below_which_heat_is_carried_cm-1": {"50%": 43, "90%": 117}, "percent_of_heat_by_frequency_cm-1": {"0 to 20": 16, "20 to 40": 31, "40 to 60": 18, "60 to 80": 16, "80 to 100": 7, "100 to 120": 2, "120 to 140": 1, "140 to 160": 2, "160 to 180": 1, "180 to 200": 1, "over 200": 4}, "percent_of_heat_by_branch": {"1": 13, "2": 14, "3": 11, "4": 4, "5": 7, "6": 4, "7 to 78": 47}, "modes_that_carry_the_most_heat": [{"branch": 3, "at": "q = (0, 1/13, 0)", "equivalent_wavevectors": 2, "frequency_cm-1": 22, "speed_km_per_s": 3.1, "lifetime_ps": 15, "percent_of_heat": 3.0}, {"branch": 2, "at": "q = (1/5, 1/13, 0)", "equivalent_wavevectors": 4, "frequency_cm-1": 24, "speed_km_per_s": 2.2, "lifetime_ps": 13, "percent_of_heat": 2.7}, {"branch": 2, "at": "q = (1/5, 1/13, −1/3)", "equivalent_wavevectors": 4, "frequency_cm-1": 24, "speed_km_per_s": 1.6, "lifetime_ps": 17, "percent_of_heat": 1.9}, {"branch": 1, "at": "q = (1/5, 0, 0)", "equivalent_wavevectors": 2, "frequency_cm-1": 14, "speed_km_per_s": 1.5, "lifetime_ps": 26, "percent_of_heat": 1.6}, {"branch": 1, "at": "q = (0, 1/13, 0)", "equivalent_wavevectors": 2, "frequency_cm-1": 11, "speed_km_per_s": 1.5, "lifetime_ps": 30, "percent_of_heat": 1.5}, {"branch": 2, "at": "q = (0, 1/13, 1/3)", "equivalent_wavevectors": 4, "frequency_cm-1": 18, "speed_km_per_s": 1.8, "lifetime_ps": 12, "percent_of_heat": 1.5}, {"branch": 1, "at": "q = (0, 1/13, 1/3)", "equivalent_wavevectors": 4, "frequency_cm-1": 16, "speed_km_per_s": 1.6, "lifetime_ps": 14, "percent_of_heat": 1.5}, {"branch": 1, "at": "q = (0, 0, 1/3)", "equivalent_wavevectors": 2, "frequency_cm-1": 11, "speed_km_per_s": 1.5, "lifetime_ps": 25, "percent_of_heat": 1.4}], "heat_capacity_weighted_anharmonic_linewidth_percent_of_frequency": 3.6, "cubic_forces_at_classical_thermal_displacements_percent_of_harmonic": 12, "four_phonon_percent_of_heat_carrying_phonons_scattering": 15, "tunnelling_percent_of_conductivity": 16}, "ground_state": {"method": "r²SCAN+rVV10", "program": "dft", "energy_above_hull_meV_per_atom": 324, "magnetic_order": "antiferromagnetic"}, "notes_on_the_results": {"notes": ["The force constants were fitted to the forces in 36 randomly displaced supercells, without the long-range forces of Born charges, which couldn't be calculated.", "The direction of the lowest principal value lies 3° from the normal to a and b.", "The lowest value by direction isn't settled, since much of it is tunnelling between modes, which this method overestimates across weakly bound layers or chains. So only the highest counts as a value.", "The forces are those of the antiferromagnetic state that was calculated, at 0 K. Its spins then have less symmetry than the crystal, so the fit averages the force constants over their domains, and misses the harmonic forces by 0.9%. Heat that the spins carry is left out, and so is their scattering of phonons. That scattering would lower the lattice's part, above all where the spins are disordered. In our test at 300 K, MnF₂, MnO and MnTe, and NiO and Fe₂O₃ with a U, came out at 0.7 to 1.4 times their measured conductivities, but Cr₂O₃ at 3.4 times.", "The conductivity would be 18% higher without four-phonon scattering, and 2% lower in the relaxation-time approximation.", "Our own correction for the longest sound waves, which phono3py's mesh samples poorly, gives 9% of the conductivity.", "The grains' walls are taken to scatter every phonon. The conductivity in grains includes 0.13 W/(m K) of tunnelling, which was calculated again with the walls' scattering added to the modes' widths.", "Tunnelling isn't calculated again for the mean values without four-phonon scattering and with one isotope of each element, but is held at 0.13 W/(m K).", "By the fitted force constants, the lowest optical mode at Γ is 30 cm⁻¹, moving the atoms mostly along b, with 67% of its kinetic energy on Br (36% on Br1 and 32% on Br2) and 17% on C; and the lowest mode of the waves that double the cell, at q = (1/2, 0, 0), is 15 cm⁻¹, with 81% of its kinetic energy on Br (42% on Br1 and 39% on Br2). Under 40 cm⁻¹ the fit can be off by tens of cm⁻¹, and can hide a weak instability. A mode can be low because its atoms are heavy, so these shares needn't show which atom is held most loosely.", "A separate calculation of its harmonic spectrum, by frozen waves, found no imaginary mode at its own wavevectors.", "The remaining notes are on the crystal's structure and ground state.", "Where a spin is spread over several atoms, as here, the gap in r²SCAN+rVV10 was typically about half of HSE06's in our tests."]}, "run_times": {"this_property": ["Drawing of randomly displaced supercells: 5 s on 4 vCPUs (AMD EPYC).", "r²SCAN+rVV10 single point, 40 runs (spin-polarised): from 25 s (156 atoms, 2 k-points) to 4.3 min (260 atoms, 2×2×2 k-mesh) on 16 vCPUs (AMD EPYC), summing to 50 min.", "PBEsol single point, 3 runs: from 9 s (26 atoms, 80 k-points) to 18 s (52 atoms, 15 k-points, spin-polarised) on 16 vCPUs (AMD EPYC), summing to 39 s.", "PBEsol relaxation, 3 runs (52 atoms): from 19 s (50 k-points, 2 steps) to 41 s (50 k-points, 6 steps) on 16 vCPUs (AMD EPYC), summing to 1.7 min.", "PBEsol single point with band energies (26 atoms, 108 k-points, bands at 148 k-points): 17 s on 16 vCPUs (AMD EPYC).", "phono3py and FourPhonon, phonon Boltzmann transport with three-phonon scattering and randomly sampled four-phonon processes, after a fit of force constants to given forces (26 atoms, 195 three-phonon q-points): 8.8 min on 16 vCPUs (AMD EPYC).", "Together these used 16 vCPU-hours."]}}